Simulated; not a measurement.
{"formula": "CuHg2AlS4", "space_group": "I-4", "property": "point defect", "of": {"defect": "Cu on Hg's site", "site": ["Hg", "2b", 0, 0, 0.5]}, "method": {"name": "r²SCAN supercell at one k-point, searched from several starting structures in PBEsol, corrected for its size, and set against HSE06's band edges", "program": "VASP 6.6.1, with our DFT code for the band edges and the permittivity, and pydefect 0.10.1 for the correction", "known_error": "This sort of defect wasn't checked systematically, but donors' levels deeper than 0.1 eV were 0.4 eV from measured ones on average, and anion vacancies' 0.6 eV, and localised holes were up to 0.8 eV too deep; formation energies were 0.5 eV off for Schottky and Frenkel pairs, nearly all in halides, and a like calculation of neutral oxygen vacancies was 0.8 eV off."}, "notes": ["Where Cu has a partly filled d or f shell, its levels are less sure, since r²SCAN misplaces such a shell.", "Only the nearest neighbours are listed, so longer bonds may be left out.", "The remaining notes are on the crystal's structure and ground state.", "r²SCAN puts Cu's and Ag's filled d levels too high, so such a compound's gap is typically 0.6 to 1.1 eV too narrow, and can close."], "caution": "Some of these results are doubtful; see the notes after them.", "values": {"host_band_gap_eV": 1.33, "stable_charges": [0, -1], "further_charges_may_be_stable": true, "transition_levels": [{"charges": "0/-1", "above_valence_band_eV": 0.5, "below_conduction_band_eV": 0.84, "kind": "hole localised at the defect"}], "formation_energy_with_fermi_level_at_valence_band_top_eV": {"0": 0.48, "-1": 0.98}, "formation_energy_with_fermi_level_in_mid_gap_eV": 0.31, "growth_for_these_energies": {"favours_the_defect": "most", "chemical_potentials_from_elements_at_0_K_eV": {"Cu": -0.62, "Hg": -0.48}, "in_equilibrium_with": ["the phases into which the crystal would decompose, in its place", "solid HgS from the Materials Project", "solid CuAlS₂ from the Materials Project", "solid Cu₃AlS₄ from our own calculations"]}, "opposite_growth": {"chemical_potentials_from_elements_at_0_K_eV": {"Cu": -0.42, "Hg": 0.0}, "in_equilibrium_with": ["the phases into which the crystal would decompose, in its place", "elemental Hg", "solid CuAlS₂ from the Materials Project", "solid HgAl₂S₄ from the Materials Project"], "adds_to_formation_energy_eV": 0.29}, "unpaired_electrons": {"0": 1, "-1": 0}}, "structure": {"cell": {"a": 5.648, "c": 10.938}, "sites": [["Cu", "2a", 0, 0, 0], ["Hg", "2b", 0, 0, 0.5], ["Hg", "2c", 0, 0.5, 0.25], ["Al", "2d", 0, 0.5, 0.75], ["S", "8g", 0.2057, 0.2531, 0.8745]], "relaxed_in": "r²SCAN", "starting_structure": "a calculated one from the Alexandria database"}, "ground_state": {"method": "r²SCAN", "program": "our DFT code", "energy_above_hull_meV_per_atom": 16, "magnetic_order": "none"}, "notes_on_the_results": {"notes": ["Charges from +1 to −3 were calculated, in a supercell of 48 atoms whose images lie 10.5 Å apart. There, at one mean-value k-point, away from Γ, VASP relaxed 15 defect structures with PBEsol, and then, with r²SCAN, the best at each charge that the defect held. A relaxation stops, often at its first step in the second functional, once it is predicted to gain under 4 meV more in the first or 8 meV in the second, and that gain is counted. One that runs out of steps may have up to 50 meV left. The size correction (after Kumagai and Oba) uses a static permittivity of 14.1 to 19.0 by axis, from our DFT code's perturbation theory with r²SCAN. That functional gives this crystal a direct gap of only 0.50 eV, so the permittivity is a rough one, from a coarse k-mesh that avoids the points of high symmetry. Of two sites it is on the one that is lowest at a charge of −1, by 0.04 eV in PBEsol. Its other charges were started only there, and on another site its levels may differ.", "Aligned by the mean electrostatic potential, HSE06's valence-band top lies 0.64 eV below r²SCAN's, and its conduction-band bottom 0.18 eV above r²SCAN's, whose gap is 0.51 eV with the supercell's settings. These values leave out spin–orbit coupling, which narrows the ground state's gap by 0.03 eV. Unless it is said below, a deep level stays put while those edges move, so its depth changes by that edge's shift.", "At the level (0/−1) the hole is localised on and around one Cu (one with 4 S neighbours). Its energy is taken from the orbital that it empties, in the distorted cell with that orbital filled, since r²SCAN would spread it out, and moves with the valence-band top from r²SCAN to HSE06. In our tests holes that spread this far over their neighbours came out 0.2 to 0.3 eV too deep in a cell of the usual size. It isn't known whether the defect can turn positive, since no starting structure put a second hole into the first one's distortion.", "At a charge of −1, it has 4 S at 2.34 Å, where Hg had 4 S at 2.57 Å. At a charge of 0 the defect has the localised hole. 37% of its orbital is on one Cu, with 29% in all on two more Cu and 6% on one S nearby. The first Cu's 4 bonds to S, of 2.34 Å, lengthen by between 0.00 and 0.04 Å. Farther out, two Hg at 3.81 Å move most, by 0.06 Å.", "These energies put the crystal 16 meV per atom above its competing phases of other formulas, which is within the functional's error, so it is taken as level with them, which narrows the chemical potentials' range or fixes them.", "The following capture's numbers are only for information, and aren't settled, since the carrier is loosely trapped, and in GaN such a one's emission came out 0.8 eV too low. At a charge of 0 the defect can capture an electron from the conduction-band bottom, which frees 0.84 eV. The atoms then move, by 1.8 amu^½ Å in mass-weighted distance, and give 0.16 eV to phonons, so the emission peaks at 0.68 eV. Of that relaxation, 0.10 eV is the correction for the cell's size, mostly for the ions' polarisation beyond it. The motion and its forces are only those within the cell. They relax too little within the cell for the phonons' energy to be told from noise, but by a classical estimate the band is 0.21 eV wide at half its height at 300 K. As it came, that energy is 29 meV, for a Huang–Rhys factor of 5.5, which is only for information. The two states' parabolas cross 0.71 eV up, which is the classical barrier to capture without light. Any error in HSE06's gap passes into these energies.", "With the Fermi level less than 0.36 eV below the conduction-band bottom its energy is below zero, so it would form until it had pushed the Fermi level back."]}, "run_times": {"this_property": ["Our DFT code, r²SCAN single point (8 atoms, 4×4×4 k-mesh): 11 s on 4 vCPUs (Intel Xeon Platinum 8259CL).", "Our DFT code, HSE06 single point with band energies (8 atoms, 5×5×5 k-mesh, bands at 1 k-point): 36 s on 16 vCPUs (AMD EPYC).", "Our DFT code, r²SCAN single point with band energies (8 atoms, 5×5×5 k-mesh, bands at 4 k-points): 7 s on 4 vCPUs (Intel Xeon).", "Our DFT code, r²SCAN DFPT permittivity and Born charges with their ground state (8 atoms, 4×4×4 k-mesh): 10 min on 4 vCPUs (Intel Xeon Platinum 8259CL).", "Our DFT code, r²SCAN DFPT Γ-point phonons with their ground state (8 atoms, 4×4×4 k-mesh): 30 min on 4 vCPUs (Intel Xeon Platinum 8259CL).", "pydefect, finite-size charge corrections, 23 runs: 2 to 4 s each on 4 vCPUs, summing to 55 s.", "Its runs, timed or not, include those on the perfect crystal, and any on an element, but not those behind its hull of competing phases."]}}